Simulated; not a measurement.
{"formula": "Cs2PtI6", "space_group": "Fm-3m", "property": "effective masses", "method": {"name": "r²SCAN+rVV10 without spin–orbit coupling or phonons, as the bare bands' conductivity masses, averaged over each edge's carriers at 300 K", "program": "The DFT code and BoltzTraP2 26.3.1"}, "notes": ["The distance to the next band is the least at one k-point, among the states within 0.1 eV of the edge.", "Spin–orbit coupling on its heavy atoms can change the masses markedly.", "Spin–orbit coupling splits a degenerate valence top, and in our tests on nine cubic crystals made the holes' density-of-states mass 1.8 times lighter."], "caution": "Some of these results are doubtful; see the notes after them.", "structure": {"cell": {"a": 11.329}, "sites": [["Cs", "8c", 0.25, 0.25, 0.25], ["Pt", "4a", 0, 0, 0], ["I", "24e", 0.2378, 0, 0]], "relaxed_in": "r²SCAN+rVV10", "starting_structure": "a measured one from the Crystallography Open Database"}, "values": {"electron_mass_mₑ": 0.37, "electron_density_of_states_mass_mₑ": 0.74, "effective_density_of_conduction_states_at_300_K_per_cm3": 1.6e+19, "conduction_bottom_at": "X", "distance_to_the_next_conduction_band_eV": 1.14, "hole_mass_mₑ": 1.1, "hole_density_of_states_mass_mₑ": 4.1, "effective_density_of_valence_states_at_300_K_per_cm3": 2.1e+20, "valence_top_at": "Γ", "distance_to_the_next_valence_band_eV": 0.0}, "ground_state": {"method": "r²SCAN+rVV10", "program": "dft", "energy_above_hull_meV_per_atom": 0, "magnetic_order": "none"}, "notes_on_the_results": {"notes": ["Three bands meet at the valence top.", "The gap of these bands, 0.56 eV, is well under HSE06's with spin–orbit coupling, 1.04, so their edges may be other states than the real ones, or have other shapes.", "The remaining notes are on the crystal's structure and ground state.", "Learned potentials relaxed some other structures of this formula and put them higher, and DFT didn't calculate them, so one may still be lower.", "In our tests on compounds of Rh, Ir, Pd, Pt or Au with oxygen or a halogen, so narrow a gap in r²SCAN+rVV10 was typically 45 to 65% narrower than HSE06's, which may itself be too wide."], "on_the_method": {"known_error": "These bands' gap is far from HSE06's, which our tests don't cover, and a light band's mass can then be off by a factor of two or more."}}, "run_times": {"this_property": ["r²SCAN+rVV10 single point with band energies (9 atoms, 4×4×4 k-mesh, bands at 10 k-points): 13 s on 4 vCPUs (AMD EPYC).", "r²SCAN+rVV10 single point with band energies, 5 runs (9 atoms, 4×4×4 k-mesh): from 9 s (bands at 69 k-points) to 20 s (bands at 320 k-points) on 16 vCPUs (AMD EPYC), summing to 69 s.", "BoltzTraP2, band interpolation and Boltzmann transport (9 atoms, 7 bands, 249 irreducible k-points): 6 s on 4 vCPUs (AMD EPYC).", "Together these used 20 vCPU-minutes."]}}